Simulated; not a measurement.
{"title": "Li dissolved in IrSi", "series": ["Guests in IrSi, between the sites", "Guests in IrSi, on the Ir site", "Guests in IrSi, on the Si site", "Li in silicides, between the sites", "Li in silicides, on a metal's site", "Li in silicides, on a non-metal's site"], "method": "Plane-wave PAW DFT in our DFT code, in a neutral periodic cell of the ideal crystal, of fixed size, at 0 K, with no zero-point energy or spin–orbit coupling. The learned potential PET-OMat-S 1.0 proposed starting structures, and gives none of the values. r²SCAN relaxed them with quicker settings: a 2×2×2 k-mesh, a smearing of 0.2 eV, coarser grids, larger cores for a host's late metals, and plane waves that fade out around 390 eV. r²SCAN's energies are single points at those structures, on a 6×6×5 mesh (interpolated from a coarser one) with that cutoff at 570 eV and a search for lower electronic and magnetic states, and are extrapolated from a smearing of 0.1 eV to none. PBEsol, RPBE and optB86b-vdW gave single points on the coarse mesh, with spin only where r²SCAN has moments and with those structures stretched to each one's own lattice, and take r²SCAN's correction for the mesh.", "definitions": "A solution energy is that of putting one guest atom in the crystal, and is positive where that costs energy. The guest comes from body-centred cubic Li. A removed host atom goes to a reservoir at either of two limits. Each is where the host meets that pure element (face-centred cubic Ir; diamond-cubic Si) or, if that comes first, where the other element's vacancies cost nothing. Each method has its own limits, which are named as in r²SCAN. These are outer bounds, which ignore antisites, the host's other compounds and any that the guest would form. A relaxation volume is by how much the defect would swell the crystal at a fixed shape (which the bulk modulus also assumes), from the cell's pressure. The strain energy is roughly what that swelling would take off the solution energy, and hasn't been taken off. A route's highest saddle includes the making of any vacancy, and so is its activation energy in equilibrium, along its easiest direction. Routes and sites that aren't listed aren't compared, and may be lower.", "known_errors": "These solution energies haven't been checked against measurements. Interstitials' barriers in compounds haven't been checked against measurements. In compounds, activation energies were on average 51% off the measured ones, and 9 of 10 were too high. That misses our mark for the values. In tests, a final mesh 1.6 times as dense moved 9 solution energies by 0.03 eV on average (0.9% of their size, and 0.06 eV at most). Cells of twice the size moved 15 solution energies by 0.05 eV on average (1.4% of their size, and 0.19 eV at most). VASP in our DFT code's place moved 9 solution energies by 0.01 eV on average (0.3% of their size, and 0.03 eV at most).", "host": {"name": "IrSi", "structure": "MnP type", "space_group": "Pnma (62)", "r²SCAN lattice constants, Å": [5.54, 3.259, 6.265], "r²SCAN bulk modulus, GPa": 242, "supercell": "96 sites, at least 11.61 Å from their images", "formation energy, eV per atom": {"r²SCAN": -0.73, "PBEsol": -0.73, "RPBE": -0.66, "optB86b-vdW": -0.65}, "r²SCAN mean Bader charges, e": {"Ir": -1.32, "Si": 1.32}, "r²SCAN chemical potentials, in eV from the pure elements'": {"Ir-rich": {"Ir": 0.0, "Si": -1.46}, "Si-rich": {"Ir": -1.46, "Si": 0.0}}}, "sites": {"on the Ir site": {"solution energy, eV": {"against pure Ir": {"r²SCAN": 0.49, "PBEsol": 0.52, "RPBE": 0.42, "optB86b-vdW": 0.34}, "Ir-rich": {"r²SCAN": 0.49, "PBEsol": 0.52, "RPBE": 0.42, "optB86b-vdW": 0.34}, "Si-rich": {"r²SCAN": -0.97, "PBEsol": -0.94, "RPBE": -0.9, "optB86b-vdW": -0.95}}, "agreement": "r²SCAN, PBEsol, RPBE and optB86b-vdW put its value against pure Ir from 0.34 to 0.52 eV, a spread of 37% of r²SCAN's value.", "in r²SCAN": {"guest's nearest atoms' distances, Å": {"Si": [2.42, 2.51, 2.51, 2.6, 2.6, 2.76], "Ir": [2.7, 2.79, 2.82, 2.83]}, "guest's Bader charge, e": 0.84, "guest's Bader volume, Å³": 3.0, "guest's moment, μB": 0.0, "relaxation volume, Å³": 0.5, "those distances in the perfect crystal, Å": {"Si": [2.4, 2.4, 2.44, 2.46, 2.56, 2.56], "Ir": [2.83, 2.83, 3.04, 3.04]}, "guest's distance from the site, Å": 0.2, "largest move of a host atom, Å": 0.16, "strain energy of the fixed cell, eV": 0.0, "atoms around the guest (x y z from it, Å)": "Si -1.87 0.00 -1.55; Si 1.73 -1.68 -0.69; Si 1.73 1.68 -0.69; Si -1.12 -1.67 1.64; Si -1.12 1.68 1.64; Ir 2.60 0.00 0.73; Si 1.07 0.00 2.54; Ir -2.67 0.00 0.78; Ir -0.07 -1.58 -2.34; Ir -0.07 1.59 -2.34; Ir -0.05 -3.24 0.20; Ir -0.05 3.24 0.20"}}, "on the Si site": {"solution energy, eV": {"against pure Si": {"r²SCAN": 1.91, "PBEsol": 1.99, "RPBE": 1.8, "optB86b-vdW": 1.86}, "Ir-rich": {"r²SCAN": 0.45, "PBEsol": 0.53, "RPBE": 0.48, "optB86b-vdW": 0.56}, "Si-rich": {"r²SCAN": 1.91, "PBEsol": 1.99, "RPBE": 1.8, "optB86b-vdW": 1.86}}, "agreement": "r²SCAN, PBEsol, RPBE and optB86b-vdW put its value against pure Si from 1.80 to 1.99 eV, a spread of 10% of r²SCAN's value.", "in r²SCAN": {"guest's nearest atoms' distances, Å": {"Ir": [2.49, 2.52, 2.52, 2.58, 2.62, 2.62], "Si": [2.65, 2.65, 3.17, 3.17]}, "guest's Bader charge, e": 0.84, "guest's Bader volume, Å³": 2.8, "guest's moment, μB": 0.0, "relaxation volume, Å³": -0.7, "those distances in the perfect crystal, Å": {"Ir": [2.4, 2.4, 2.44, 2.46, 2.56, 2.56], "Si": [2.71, 2.71]}, "guest's distance from the site, Å": 0.05, "largest move of a host atom, Å": 0.14, "strain energy of the fixed cell, eV": 0.0, "atoms around the guest (x y z from it, Å)": "Ir 1.78 0.00 -1.75; Ir -1.12 1.64 1.55; Ir -1.12 -1.64 1.55; Ir -1.06 0.00 -2.36; Ir 1.71 1.76 0.94; Ir 1.71 -1.76 0.94; Si -2.04 1.53 -0.73; Si -2.04 -1.53 -0.73; Si -0.06 3.17 0.00; Si -0.06 -3.17 0.00"}}, "added, as an interstitial": {"solution energy, eV": {"r²SCAN": 0.47, "PBEsol": 0.51, "RPBE": 0.5, "optB86b-vdW": 0.39}, "in r²SCAN": {"form": "The guest lies off the sites, 1.94 Å from the nearest.", "guest's nearest atoms' distances, Å": {"Si": [2.18, 2.18, 2.24, 2.32], "Ir": [2.42, 2.42, 2.46, 2.46, 2.47]}, "guest's Bader charge, e": 0.8, "guest's Bader volume, Å³": 2.2, "guest's moment, μB": 0.0, "relaxation volume, Å³": 7.2, "atoms around the guest (x y z from it, Å)": "Si 0.28 1.84 -1.15; Si 0.28 -1.84 -1.15; Si -0.59 0.00 2.16; Si 2.32 0.00 -0.17; Ir -1.52 -1.76 0.66; Ir -1.52 1.77 0.66; Ir 1.26 1.75 1.19; Ir 1.26 -1.75 1.18; Ir -1.54 0.00 -1.93; Ir 1.21 0.00 -2.40; Si -3.24 0.00 -0.21", "strain energy of the fixed cell, eV": 0.03}}}, "compared": {"Ir-rich": {"lowest of these sites": {"r²SCAN": "Si site", "PBEsol": "interstitial", "RPBE": "Ir site", "optB86b-vdW": "Ir site"}, "each route's highest saddle over the guest on its lowest site, eV": {"as an interstitial": {"r²SCAN": 1.5, "PBEsol": 1.42, "RPBE": 1.44, "optB86b-vdW": 1.57}, "by Si vacancies": {"PBEsol": 2.91, "RPBE": 2.52, "optB86b-vdW": 3.01}}, "lowest of these routes": {"r²SCAN": "as an interstitial", "PBEsol": "as an interstitial", "RPBE": "as an interstitial", "optB86b-vdW": "as an interstitial"}}, "Si-rich": {"lowest of these sites": {"r²SCAN": "Ir site", "PBEsol": "Ir site", "RPBE": "Ir site", "optB86b-vdW": "Ir site"}, "each route's highest saddle over the guest on its lowest site, eV": {"as an interstitial": {"r²SCAN": 2.92, "PBEsol": 2.87, "RPBE": 2.77, "optB86b-vdW": 2.86}, "by Si vacancies": {"r²SCAN": 7.04, "PBEsol": 7.27, "RPBE": 6.5, "optB86b-vdW": 6.89}}, "lowest of these routes": {"r²SCAN": "as an interstitial", "PBEsol": "as an interstitial", "RPBE": "as an interstitial", "optB86b-vdW": "as an interstitial"}}}, "run_times": ["r²SCAN relaxation of the perfect supercell, in our DFT code (96 atoms): 40 s on 16 vCPUs (AMD EPYC).", "r²SCAN single points at the full cutoff, on the fine mesh with a search for lower electronic states, and on the coarse mesh, in our DFT code, 8 runs (96 to 97 atoms): 30 to 46 s each on one H100.", "single points in PBEsol, RPBE, optB86b-vdW, in our DFT code, 4 runs (96 to 97 atoms): 10 to 25 s each on one H100.", "relaxations of a reference crystal or molecule in each functional, in our DFT code, 8 runs (1 to 8 atoms): 8 to 105 s each on 8 vCPUs (AMD EPYC).", "a search for single sites' forms with the learned potential PET-OMat-S 1.0, which only proposes structures, 2 runs (96 atoms): 71 to 73 s each on 4 vCPUs (AMD EPYC).", "r²SCAN relaxations of one site, in our DFT code, 2 runs (96 atoms): 42 to 50 s each on 8 vCPUs (AMD EPYC 9755).", "a search for forms and paths with the learned potential PET-OMat-S 1.0, which only proposes structures (97 atoms): 546 s on 8 vCPUs (Intel Xeon).", "a stretch of the search for the lowest path, which is many r²SCAN relaxations and elastic bands, in our DFT code (97 atoms): 134 s on one H100."]}